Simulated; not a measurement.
{"formula": "CrNiIr6", "space_group": "P4/mmm", "property": "relaxed structure and formation energy", "method": {"name": "r²SCAN", "program": "dft", "known_error": "On magnetic metals in our tests, it missed measured formation enthalpies by 0.08 eV per atom and volumes by 2% on average. Its competing phases and elements may have used any of our builds. Put on one zero, their energies agreed within 0.13 meV per atom in nine of ten, but about one magnetic run in fifty ended in another state."}, "notes": ["A learned potential took the relaxation's first steps, and DFT finished it. No distortion of lower symmetry was looked for, except any that an order of spins or orbitals brings, so the crystal may be unstable against one.", "The values with spin–orbit coupling rest on a further run, with no atom moved and the spins started along c. All the others leave it out.", "The hull is built from a list of measured and predicted phases of these elements, in the same method. Most of those were relaxed by a learned potential and then loosely by DFT, which in a few left the potential's cell as it was.", "In our tests the cohesive energies of 22 transition metals missed by 0.4 eV per atom on average, and a compound carries its elements' errors in proportion.", "The states at the Fermi level are averaged over about 0.1 eV.", "A label such as Ir1 counts that element's sites, in the structure's order.", "The formation energy is relative to antiferromagnetic bcc Cr, ferromagnetic fcc Ni and fcc Ir.", "Our list of phases has no other structure of this formula, so none was compared.", "r²SCAN puts the magnetic metals Cr, Fe and Co too low in energy beside many of their compounds, so one that has been made can seem unstable, most of all where that element is among its competing phases. In our tests, the formation energies of CoSb, Co₂P, Zr₂Co, HfCo₂, FeGe, FeSi and Cr₃Si lay about 0.1 to 0.2 eV per atom above measured ones, but those of Pt's alloys with Cr or Fe (CrPt₃, FePt, FePt₃ and Fe₃Pt) lay about as far below.", "r²SCAN can give a metal moments that are too large, or that the real one lacks, and can choose the wrong order."], "values": {"formation_energy_eV_per_atom": -0.097, "energy_above_hull_meV_per_atom": 40, "cohesive_energy_eV_per_atom": 6.46, "band_gap_eV": 0.0, "states_at_fermi_level_per_eV_per_atom": 0.8, "unenhanced_sommerfeld_coefficient_mJ_per_K2_per_mol_of_atoms": 1.89, "density_g_per_cm3": 19.23, "volume_Å3_per_atom": 13.64, "magnetic_order": "ferrimagnetic", "kind_of_order_is_decided_in_this_method": true, "net_moment_μB_per_formula_unit": 0.8, "formation_energy_with_spin_orbit_eV_per_atom": -0.105, "band_gap_with_spin_orbit_eV": 0.0, "states_at_fermi_level_with_spin_orbit_per_eV_per_atom": 0.83, "dimensions_of_bonding": 3, "is_polar": false, "nearest_neighbours_Å": {"Cr–Ir": 2.68, "Ir–Ir": 2.68, "Ni–Ir": 2.68}, "neighbours": {"Cr": "12 Ir at 2.68 Å [cuboctahedron]", "Ni": "12 Ir at 2.68 Å [cuboctahedron]", "Ir1": "8 Ir at 2.68 Å, 2 Cr at 2.68 Å and 2 Ni at 2.68 Å [cuboctahedron]", "Ir2": "8 Ir (6 at 2.68 and 2 at 2.69 Å), 2 Ni at 2.68 Å and 2 Cr at 2.68 Å [cuboctahedron]"}, "shortest_distances_of_other_pairs_Å": {"Cr–Cr": 3.79, "Ni–Ni": 3.79, "Cr–Ni": 3.8}, "lowest_mixture_of_other_formulas": [{"formula": "CrIr7", "space_group": "Fm-3m", "share_of_atoms": 0.5, "formation_energy_eV_per_atom": -0.14, "structure_is_from": "Alexandria"}, {"formula": "CrIr3", "space_group": "Pm-3m", "share_of_atoms": 0.25, "formation_energy_eV_per_atom": -0.249, "structure_is_from": "the Materials Project"}, {"formula": "NiIr", "space_group": "I4_1/amd", "share_of_atoms": 0.25, "formation_energy_eV_per_atom": -0.021, "structure_is_from": "Alexandria"}], "energy_above_that_mixture_meV_per_atom": 40}, "structure": {"cell": {"a": 5.368, "c": 3.787}, "sites": [["Cr", "1a", 0, 0, 0], ["Ni", "1c", 0.5, 0.5, 0], ["Ir", "2f", 0, 0.5, 0], ["Ir", "4k", 0.2506, 0.2506, 0.5]], "relaxed_in": "r²SCAN", "before_relaxation": {"source": "a calculated one from the Alexandria database", "space_group": "P4/mmm", "cell": {"a": 5.392, "c": 3.8}, "sites": [["Cr", "1a", 0, 0, 0], ["Ni", "1c", 0.5, 0.5, 0], ["Ir", "2f", 0, 0.5, 0], ["Ir", "4k", 0.2474, 0.2474, 0.5]]}}, "run_times": {"relaxation_and_ground_state": ["The learned potential PET-OMat, first guess at the structure, which DFT may not use (8 atoms): 8 s on 4 vCPUs (AMD EPYC).", "r²SCAN single point (8 atoms, 72 k-points, spin-polarised): 1.8 min on 4 vCPUs (AMD EPYC).", "r²SCAN relaxation (8 atoms, 350 k-points, spin-polarised, 5 steps): 11 s on 16 vCPUs (AMD EPYC).", "r²SCAN single point, 9 runs: from 7 s (8 atoms, 300 k-points, light settings) to 29 s (8 atoms, 784 k-points, spin-polarised) on 4 vCPUs (AMD EPYC), summing to 2.6 min.", "r²SCAN single point, 6 runs (spin-polarised, light settings): from 13 s (16 atoms, 160 k-points) to 37 s (16 atoms, 192 k-points) on 16 vCPUs (AMD EPYC), summing to 2.3 min.", "r²SCAN single point with band energies (8 atoms, 784 k-points, bands at 184 k-points, spin-polarised): 16 s on 16 vCPUs (AMD EPYC).", "r²SCAN single point with density of states (8 atoms, 250 k-points, 2,000-point k-mesh for the density of states, spin-polarised): 15 s on 16 vCPUs (AMD EPYC).", "r²SCAN+SOC single point with density of states (8 atoms, 250 k-points, 2,000-point k-mesh for the density of states): 34 s on 16 vCPUs (AMD EPYC).", "Together these used 75 vCPU-minutes."]}}